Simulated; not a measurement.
{"formula": "Hf2Zr3P2Te4", "space_group": "R-3m", "property": "orbital make-up of the electronic states", "method": {"name": "r²SCAN+rVV10, with Löwdin's projections of the states", "program": "our DFT code", "known_error": "In our tests on 61 crystals, our DFT code and VASP agreed within 0.05 eV on a centre and 1 point on a share nine times in ten, but another choice of orbitals often changes a share by 10 to 60% of itself, and typically moves a centre by 0.1 eV, or by 0.3 for an early metal's d and 0.7 for a metal's p."}, "notes": ["Our DFT code projects the states on free atoms' orbitals, made orthogonal by Löwdin's method, and our own script averages over energy, so counts and shares are approximate.", "A shell's centre is the mean energy of the middle 80% of its filled states, over all its element's atoms, and its marks are the means around their 10% and 90% points. Its count includes its share of the bonds, so a formally empty shell has one too.", "Energies are from the Fermi level, and states are counted down to −17 eV. A shell may have gaps between its marks, so its centre is a mean and needn't be a level. Weight in a distant band can pull a mark far out, and the centre too.", "Densities of states are of both spins, and are converged to about 5%, except beside narrow peaks and in dips. Those at the Fermi level are averaged over about 0.1 eV, so beside a steep edge they take in its tail.", "The rest of the states lies in shells that aren't named, such as most elements' outer s, or in no orbital, as between the atoms. Most metals' empty p shells aren't projected on, so their neighbours' counts and shares take in part of that weight.", "These states are calculated without spin–orbit coupling, which would split Hf 5d and Te 5p."], "values": {"filled_shells": {"Hf 5d": {"electrons_per_atom": 3.1, "centre_eV": null, "lower_mark_eV": null, "upper_mark_eV": -0.8}, "Zr 4d": {"electrons_per_atom": 3.3, "centre_eV": -2.88, "lower_mark_eV": null, "upper_mark_eV": -0.5}, "P 3p": {"electrons_per_atom": 3.8, "centre_eV": -4.36, "lower_mark_eV": -5.8, "upper_mark_eV": -2.9}, "Te 5s": {"electrons_per_atom": 1.7, "centre_eV": -11.8, "lower_mark_eV": -13.1, "upper_mark_eV": -8.8}, "Te 5p": {"electrons_per_atom": 4.3, "centre_eV": -3.53, "lower_mark_eV": -5.8, "upper_mark_eV": -1.3}}, "states_at_the_fermi_level_per_eV_per_atom": 0.25, "mean_states_per_eV_per_atom_in_ranges_from_the_fermi_level": {"−1.5 to 0 eV": 0.49, "−0.3 to 0 eV": 0.21, "0 to 0.3 eV": 0.29, "0 to 1.5 eV": 0.46}, "shares_at_the_fermi_level_percent": {"Zr 4d": 57, "Hf 5d": 20, "Te 5p": 14, "P 3p": 3, "Te 5s": 1, "the rest": 5}, "states_at_the_fermi_level_per_eV_per_atom_of_its_element": {"Hf 5d": 0.28, "Zr 4d": 0.53, "P 3p": 0.044, "Te 5s": 0.006, "Te 5p": 0.096}}, "structure": {"cell": {"a": 3.8, "c": 61.509}, "sites": [["Hf", "6c", 0, 0, 0.4424], ["Zr", "3a", 0, 0, 0], ["Zr", "6c", 0, 0, 0.0641], ["P", "6c", 0, 0, 0.2467], ["Te", "6c", 0, 0, 0.1394], ["Te", "6c", 0, 0, 0.3644]], "relaxed_in": "r²SCAN+rVV10", "starting_structure": "a calculated one, made by putting other elements into a structure from the Materials Project or the Crystallography Open Database and relaxing it with the learned potential PET-OMat"}, "ground_state": {"method": "r²SCAN+rVV10", "program": "our DFT code", "energy_above_hull_meV_per_atom": 19, "magnetic_order": "none"}, "notes_on_the_results": {"notes": ["Part of Hf 5d lies far down, among the s bands, which pull its lower mark down to −9.0 eV, and can pull its centre too, which comes out at −3.22 eV, so neither is given as a value.", "Part of Zr 4d lies far down, among the s bands, which pull its lower mark down to −7.7 eV, so that isn't given as a value.", "Within 1.5 eV of the Fermi level the density of states, per eV and atom and averaged over about 0.1 eV, is highest (0.77) at −0.80 eV. It stays above half of that from −1.43 to −0.43 eV. Within 1.5 eV of the Fermi level it is lowest (0.19) at −0.10 eV."]}, "run_times": {"this_property": ["Our DFT code, r²SCAN+rVV10 single point with density of states (11 atoms, 11×11×11 k-mesh, 20×20×20 k-mesh for the density of states): 1.8 min on 16 vCPUs (AMD EPYC)."]}}